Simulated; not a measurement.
{"title": "On LaF₃(0001), CCl₄ hands one Cl to one La atom, and leaves with one of the surface's halogen atoms", "sort": "barrier of a ligand exchange", "process": "A model of a step in thermal atomic layer etching. Materials and reagents are varied systematically, so this pair needn't be a known or workable etch.", "equation": "F* + CCl₄ → Cl* + CFCl₃", "notation": "A star marks what is bound to the surface. Each gas is the one written molecule, though some would condense or form dimers, as those of Al and Ga do strongly.", "surface": "LaF₃(0001). The reacting atom is one of the top La atoms, chosen for its low coordination. It starts with 9 F as neighbours, of which no F is terminal. Only paths that hand the ligand to that atom were searched.", "series": [{"series": "On fluorides and fluorinated surfaces, CCl₄ hands one Cl to a metal atom, and leaves with one of the surface's halogen atoms", "what_changes": "the surface", "here": "LaF₃(0001)"}, {"series": "On LaF₃(0001), a reagent hands one Cl to one La atom, and leaves with one of the surface's halogen atoms", "what_changes": "the reagent", "here": "CCl₄"}, {"series": "On LaF₃(0001), MCl₄ hands one Cl to one La atom, and leaves with one of the surface's halogen atoms", "what_changes": "the central atom M", "here": "C"}], "method": {"slab": "The slab was cut from the crystal, at r²SCAN+rVV10's lattice, as a stoichiometric and nonpolar one whose ending the learned potential PET-MAD chose. Both its sides were relaxed in r²SCAN+rVV10 before its lowest atoms were held. For this record DFT relaxed all but the 24 held atoms of the slab's 108 (La₂₇F₈₁), in a periodic cell of 12.39 by 12.39 Å at 60° (1.33 nm²) that is 27.5 Å high.", "dft": "Plane-wave PAW DFT, with a cutoff of 570 eV (around which the plane waves fade out), the Γ point alone, Gaussian smearing of 0.02 eV and a dipole correction. Each gas is one molecule in a box, at the same cutoff. Structures were converged on r²SCAN+rVV10's own forces, to 0.03 eV/Å unless a doubt says otherwise, by our optimiser, in which a learned potential only chooses the next point. Each energy is then a single point with a search for lower electronic states, magnetic ones included. The values in HSE06-D3(BJ), rev-vdW-DF2 and RPBE are such single points on r²SCAN+rVV10's structures, and not those methods' own minima or saddles. RPBE has no dispersion term, so can put a state that dispersion binds, as it does a large adsorbed molecule, far too high.", "search": "Paths were searched with the potential PET-MAD (PET-MAD-S 1.6, learned from r²SCAN without spin), with D3(BJ) added. From 64 choices of reacting atoms it relaxed 197 poses with the bonds half made, tried to climb from 13 of them to saddles, and drove the bonds from 20 other starts, and found 22 paths, repeats included. The choices were of these sorts: C goes to a bridging F of the same La atom; C goes to a bridging F that isn't bonded to that La atom. 7 of the lowest paths were then tried in DFT. The record gives one that runs downhill from the gas if there is one, and otherwise the lowest, preferring those without side reactions. Each saddle has a negative curvature in DFT, and was followed down on both sides. A lower path, or another reaction altogether, may exist. Any barrier between the gas and the path's start wasn't searched for in DFT. Where a path's products lie above its saddle, it was ranked mostly by their energy in the potential. The potential also searched for deeper bound states, from about 30 starts in which the ligand had already passed. By the potential, none was deep enough for its rise to the products to exceed the path's largest.", "zero_point_terms": "They are harmonic, from the vibrations of 9 atoms at and around the reacting bonds, with all the others held.", "warnings": "The optimiser's points go through the program's interface for dynamics, which can warn of a trajectory's energy whenever the search jumps to an unrelated structure. A real change of electronic state at a given structure shows against its single point, and is then listed as a doubt."}, "known_errors": ["This sort missed our check against the temperatures at which chlorosilanes begin to exchange Cl for F on fluoride powders, which tests only an order. Over 14 cases, the path's highest point over the free reagent in r²SCAN+rVV10 put 16 of 22 like pairs (73%) in the measured order, where the mark was 75% and chance gives 50%. No other reagent or sort of surface was tested. Si(CH₃)₄, which doesn't react, lay above SiCl₄ on 5 of the 5 fluorides that have both values, where the mark was 5 of 6. No single step's measured barrier was found.", "A search with twice the effort and another seed led DFT to a highest saddle or a product over 0.1 eV lower in 8 of 28 repeated cases (by up to 1.19 eV), and to another sort of outcome in 3. On bare oxides alone, it found a lower one in 4 of 7. A finer k-mesh changed 14 cases' energies by 0.003 eV on average (0.4% of their mean size), and by at most 0.01.", "Molecules and crystals passed our check of the changes between like cases, against measured or tabulated enthalpies, which include the vibrations that these energies lack. r²SCAN+rVV10's mean errors, with their shares of the enthalpies' mean size, were 0.17 eV (5%) for 19 sublimations of halides, 0.10 eV (9%) for 13 gaseous dimers and adducts, 0.31 eV (33%) for 9 gas reactions that each exchange two to four F for Cl (half of it from InF₃ alone) and 0.33 eV (35%) for 4 reactions that form gaseous acetylacetonates. In the first two groups its values mostly lie above the enthalpies. On r²SCAN+rVV10's structures the four shares were 4, 8, 50 and 52% in HSE06-D3(BJ); 11, 10, 39 and 46% in rev-vdW-DF2; 43, 42, 41 and 53% in RPBE; 4, 5, 35 and 24% in ωB97M-V.", "Energies are electronic ones, extrapolated to no smearing, with no zero-point, thermal or entropy terms and no spin–orbit coupling. They hold for this slab and coverage, and the slab's size wasn't varied for this case."], "doubts": ["Some of these results are doubtful; see the notes after them."], "reacting_bonds": {"site_and_mechanism": "C goes to a bridging F that isn't bonded to that La atom", "bonds_to_form": ["Cl113–La27", "C109–F97"], "bonds_to_break": ["C109–Cl113"]}, "outcome": "Two saddles were found on the path.", "values": [{"quantity": "barrier", "definition": "The energy of saddle 2 less that of the path's start. It's the path's largest rise from a minimum to a later saddle. Each method takes its own largest such value, among the sound states that it calculated, so in HSE06-D3(BJ) it's from the path's start to saddle 1.", "eV": {"r²SCAN+rVV10": 1.68, "HSE06-D3(BJ)": 1.84, "rev-vdW-DF2": 1.6, "RPBE": 1.66}, "agreement": "The slab's 3 methods with dispersion span 0.24 eV, or 14% of r²SCAN+rVV10's value.", "zero_point_term_to_add_eV": {"r²SCAN+rVV10": -0.02}}, {"quantity": "saddle's energy from the gas", "definition": "The energy of saddle 2 less that of the reactants apart. It's negative where the saddle lies below the gas's level. Each method takes its own largest such value, among the sound states that it calculated, so in HSE06-D3(BJ) it's from the reactants apart to saddle 1.", "eV": {"r²SCAN+rVV10": 1.12, "HSE06-D3(BJ)": 1.24, "rev-vdW-DF2": 1.16, "RPBE": 1.95}, "agreement": "The slab's 3 methods with dispersion agree on the sign, and span 0.12 eV, or 11% of r²SCAN+rVV10's value. RPBE, without dispersion, has the same sign as r²SCAN+rVV10.", "zero_point_term_to_add_eV": {"r²SCAN+rVV10": 0.0}}, {"quantity": "reverse barrier", "definition": "The energy of saddle 2 less that of the path's end. It's the largest such rise on the way back from the path's end. Each method takes its own largest such value, among the sound states that it calculated, so in HSE06-D3(BJ) it's from the path's end to saddle 1.", "eV": {"r²SCAN+rVV10": 2.0, "HSE06-D3(BJ)": 2.21, "rev-vdW-DF2": 1.78, "RPBE": 1.85}, "agreement": "The slab's 3 methods with dispersion span 0.43 eV, or 21% of r²SCAN+rVV10's value.", "zero_point_term_to_add_eV": {"r²SCAN+rVV10": -0.05}}, {"quantity": "largest rise", "definition": "Each method's own largest rise from one state to a later one, between the reactants and the products, among the states that it calculated. In r²SCAN+rVV10 it's from the path's start to saddle 2.", "eV": {"r²SCAN+rVV10": 1.68, "HSE06-D3(BJ)": 1.84, "rev-vdW-DF2": 1.6, "RPBE": 1.95}, "agreement": "The slab's 3 methods with dispersion span 0.24 eV, or 14% of r²SCAN+rVV10's value.", "zero_point_term_to_add_eV": {"r²SCAN+rVV10": -0.02}}, {"quantity": "adsorption energy", "definition": "The energy of the path's start less that of the reactants apart. It's negative where the gas binds, before it reacts. Only places near the reacting sites were searched.", "eV": {"r²SCAN+rVV10": -0.56, "HSE06-D3(BJ)": -0.61, "rev-vdW-DF2": -0.44, "RPBE": 0.29}, "agreement": "The slab's 3 methods with dispersion agree on the sign, and span 0.17 eV, or 30% of r²SCAN+rVV10's value. RPBE, without dispersion, has the opposite sign to r²SCAN+rVV10.", "zero_point_term_to_add_eV": {"r²SCAN+rVV10": 0.02}}, {"quantity": "reaction energy", "definition": "The energy of the products apart less that of the reactants apart. It's negative where the step releases energy. The surface after was relaxed from this path's end, and may not be in its lowest form.", "eV": {"r²SCAN+rVV10": -0.42, "HSE06-D3(BJ)": -0.48, "rev-vdW-DF2": -0.27, "RPBE": -0.16}, "agreement": "The slab's 3 methods with dispersion agree on the sign, and span 0.21 eV, or 50% of r²SCAN+rVV10's value. RPBE, without dispersion, has the same sign as r²SCAN+rVV10.", "zero_point_term_to_add_eV": {"r²SCAN+rVV10": 0.03}}, {"quantity": "reaction energy before anything leaves", "definition": "The energy of the path's end less that of the reactants apart.", "eV": {"r²SCAN+rVV10": -0.88, "HSE06-D3(BJ)": -0.97, "rev-vdW-DF2": -0.62, "RPBE": 0.1}, "agreement": "The slab's 3 methods with dispersion agree on the sign, and span 0.35 eV, or 40% of r²SCAN+rVV10's value. RPBE, without dispersion, has the opposite sign to r²SCAN+rVV10.", "zero_point_term_to_add_eV": {"r²SCAN+rVV10": 0.05}}, {"quantity": "desorption energy of what leaves", "definition": "The energy of the products apart less that of the path's end. It includes the surface's relaxation afterwards, and no barrier to it was searched for.", "eV": {"r²SCAN+rVV10": 0.47, "HSE06-D3(BJ)": 0.49, "rev-vdW-DF2": 0.35, "RPBE": -0.26}, "agreement": "The slab's 3 methods with dispersion agree on the sign, and span 0.14 eV, or 30% of r²SCAN+rVV10's value. RPBE, without dispersion, has the opposite sign to r²SCAN+rVV10.", "zero_point_term_to_add_eV": {"r²SCAN+rVV10": -0.02}}], "rate_constants": {"about": "log₁₀ of rates in s⁻¹ over one saddle at one site, by harmonic transition-state theory. Each takes its method's energies, and r²SCAN+rVV10's quantum vibrations of the atoms that the zero-point terms cover, with those under 50 cm⁻¹ raised to that. The spread is that of the methods with dispersion. It isn't the whole error, since tunnelling, other paths, anharmonic motion and the other atoms' entropy are left out. None is given where a barrier is too low for the theory, or from a molecule that the method binds by under 3kT. They haven't been checked against measurements, and aren't rates of growth or etching.", "tables": [{"of": "From the gas over saddle 2. It's for a free site and an ideal gas at 1 Torr, and holds while adsorbed molecules mostly desorb again. None is given where they would mostly fill the site.", "rates": [{"celsius": 150, "log10_per_second": {"r²SCAN+rVV10": -11.7, "HSE06-D3(BJ)": -13.0, "rev-vdW-DF2": -12.3, "RPBE": -21.7}, "spread_in_decades": 1.3}, {"celsius": 250, "log10_per_second": {"r²SCAN+rVV10": -9.0, "HSE06-D3(BJ)": -10.0, "rev-vdW-DF2": -9.4, "RPBE": -17.1}, "spread_in_decades": 1.0}, {"celsius": 350, "log10_per_second": {"r²SCAN+rVV10": -7.1, "HSE06-D3(BJ)": -8.0, "rev-vdW-DF2": -7.5, "RPBE": -13.9}, "spread_in_decades": 0.9}]}, {"of": "From the path's start over saddle 2. The molecule can desorb instead, so this doesn't rank gases by how readily they react.", "rates": [{"celsius": 150, "log10_per_second": {"r²SCAN+rVV10": -6.7, "HSE06-D3(BJ)": -8.5, "rev-vdW-DF2": -5.8, "RPBE": null}, "spread_in_decades": 2.7}, {"celsius": 250, "log10_per_second": {"r²SCAN+rVV10": -2.9, "HSE06-D3(BJ)": -4.4, "rev-vdW-DF2": -2.1, "RPBE": null}, "spread_in_decades": 2.3}, {"celsius": 350, "log10_per_second": {"r²SCAN+rVV10": -0.3, "HSE06-D3(BJ)": -1.5, "rev-vdW-DF2": 0.3, "RPBE": null}, "spread_in_decades": 1.8}]}, {"of": "Backwards from the path's end over saddle 2. The molecule can desorb instead, so this doesn't rank gases by how readily they react.", "rates": [{"celsius": 150, "log10_per_second": {"r²SCAN+rVV10": -10.5, "HSE06-D3(BJ)": -12.7, "rev-vdW-DF2": -7.8, "RPBE": null}, "spread_in_decades": 4.9}, {"celsius": 250, "log10_per_second": {"r²SCAN+rVV10": -5.9, "HSE06-D3(BJ)": -7.8, "rev-vdW-DF2": -3.8, "RPBE": null}, "spread_in_decades": 4.0}, {"celsius": 350, "log10_per_second": {"r²SCAN+rVV10": -2.9, "HSE06-D3(BJ)": -4.4, "rev-vdW-DF2": -1.1, "RPBE": null}, "spread_in_decades": 3.3}]}]}, "states": {"about": "All of these are r²SCAN+rVV10's, unless a key names another method. An atom's number is its place in the cell, and a bonded neighbour is any atom within about 1.3 times the sum of the covalent radii, which at a saddle can be a mere contact. Energies count from the surface before the step, with any arriving gas far away. An imaginary wavenumber is from DFT's curvature along a direction that the optimiser's model gave, so its size is a lower limit. A slab's gap and edges are those of the whole thin slab at its k-points, surface states and underside included, so they aren't the material's own. Where a molecule has no bound empty level, its LUMO is a state of its box. The dipole is the whole cell's, and is positive where its positive end is on top. A bond is called parted once it's over a fifth longer than at first, so its atoms can still be bonded neighbours.", "in_order": [{"state": "the surface before the step", "is": "a minimum", "bonded_neighbours_Å": {"La27": "9 F at 2.37 to 2.97", "F97": "La22 2.37, La5 2.42"}, "bader_charges_e": {"La27": 2.39, "F97": -0.79}, "gap_eV": {"r²SCAN+rVV10": 6.93, "HSE06-D3(BJ)": 9.03}, "band_edges_from_the_vacuum_eV": {"r²SCAN+rVV10": {"highest_filled": -8.97, "lowest_empty": -2.04}, "HSE06-D3(BJ)": {"highest_filled": -10.03, "lowest_empty": -1.0}}, "dipole_e_Å": 0.01}, {"state": "the arriving gas", "is": "a molecule of CCl₄", "lengths_Å": {"C109–Cl113": 1.77}, "bonded_neighbours_Å": {"C109": "Cl113 1.77, Cl112 1.77, Cl111 1.77, Cl110 1.77", "Cl113": "C109 1.77"}, "bader_charges_e": {"C109": 0.54, "Cl113": -0.13}, "homo_lumo_gap_eV": {"r²SCAN+rVV10": 5.31, "HSE06-D3(BJ)": 6.55}}, {"state": "the path's start", "is": "a minimum", "energy_eV": -0.56, "lengths_Å": {"Cl113–La27": 3.35, "C109–F97": 3.25, "C109–Cl113": 1.79}, "bonded_neighbours_Å": {"La27": "9 F at 2.42 to 2.96, Cl113 3.35", "F97": "La22 2.41, La5 2.47, La27 2.96", "C109": "Cl110 1.76, Cl111 1.77, Cl112 1.79, Cl113 1.79", "Cl113": "C109 1.79, La27 3.35"}, "bader_charges_e": {"La27": 2.39, "F97": -0.8, "C109": 0.53, "Cl113": -0.14, "sum over the atoms from the gas": 0.02}, "gap_eV": {"r²SCAN+rVV10": 5.22, "HSE06-D3(BJ)": 6.51}, "dipole_e_Å": 0.17}, {"state": "saddle 1", "is": "a saddle", "energy_eV": 1.07, "lengths_Å": {"Cl113–La27": 2.86, "C109–F97": 3.14, "C109–Cl113": 3.3}, "angles_deg": {"C109–Cl113–La27": 114, "Cl113–C109–F97": 61}, "imaginary_wavenumber_per_cm": 134, "bonded_neighbours_Å": {"La27": "8 F at 2.42 to 2.65, Cl113 2.86", "F97": "La22 2.35, La5 2.47", "C109": "Cl111 1.63, Cl110 1.65, Cl112 1.67", "Cl113": "La27 2.86"}, "bader_charges_e": {"La27": 2.37, "F97": -0.8, "C109": 0.49, "Cl113": -0.68}, "gap_eV": {"r²SCAN+rVV10": 0.58, "HSE06-D3(BJ)": 1.2}, "dipole_e_Å": 0.88, "other_bonds_since_the_reactants": "La15–F99 and La22–Cl112 formed"}, {"state": "intermediate 1", "is": "a minimum", "energy_eV": 0.81, "lengths_Å": {"Cl113–La27": 2.96, "C109–F97": 2.83, "C109–Cl113": 3.97}, "other_bonds_since_the_reactants": "La3–F94, La15–F99 and La22–Cl112 formed"}, {"state": "saddle 2", "is": "a saddle", "energy_eV": 1.12, "lengths_Å": {"Cl113–La27": 2.77, "C109–F97": 1.98, "C109–Cl113": 4.08}, "angles_deg": {"C109–Cl113–La27": 98, "Cl113–C109–F97": 64}, "imaginary_wavenumber_per_cm": 247, "bonded_neighbours_Å": {"La27": "8 F at 2.40 to 2.73, Cl113 2.77", "F97": "La22 2.46, La5 2.94", "C109": "Cl111 1.64, Cl110 1.68, Cl112 1.70", "Cl113": "La27 2.77"}, "bader_charges_e": {"La27": 2.35, "F97": -0.69, "C109": 0.58, "Cl113": -0.69}, "gap_eV": {"r²SCAN+rVV10": 1.58, "HSE06-D3(BJ)": 2.35}, "dipole_e_Å": 0.35, "other_bonds_since_the_reactants": "La3–F94, La14–F96, La15–F99 and La22–Cl112 formed, and La5–F97 parted"}, {"state": "the path's end", "is": "a minimum", "energy_eV": -0.88, "lengths_Å": {"Cl113–La27": 3.11, "C109–F97": 1.33, "C109–Cl113": 4.77}, "bonded_neighbours_Å": {"La27": "8 F at 2.41 to 2.66, Cl113 3.11", "F97": "C109 1.33", "C109": "F97 1.33, Cl111 1.77, Cl112 1.77, Cl110 1.79", "Cl113": "La22 2.92, La5 3.06, La27 3.11"}, "bader_charges_e": {"La27": 2.38, "F97": -0.65, "C109": 1.09, "Cl113": -0.75}, "gap_eV": {"r²SCAN+rVV10": 5.38, "HSE06-D3(BJ)": 6.6}, "dipole_e_Å": 0.01, "other_bonds_since_the_reactants": "La5–Cl113, La14–Cl110 and La22–Cl113 formed, and La5–F97 and La22–F97 parted"}, {"state": "the surface after the step", "is": "a minimum", "lengths_Å": {"Cl113–La27": 3.11}, "bonded_neighbours_Å": {"La27": "8 F at 2.40 to 2.66, Cl113 3.11", "Cl113": "La22 2.92, La5 3.07, La27 3.11"}, "bader_charges_e": {"La27": 2.38, "Cl113": -0.75}, "gap_eV": {"r²SCAN+rVV10": 5.93, "HSE06-D3(BJ)": 7.7}, "band_edges_from_the_vacuum_eV": {"r²SCAN+rVV10": {"highest_filled": -8.2, "lowest_empty": -2.27}, "HSE06-D3(BJ)": {"highest_filled": -8.86, "lowest_empty": -1.16}}, "dipole_e_Å": -0.12, "other_bonds_since_the_reactants": "La5–Cl113 and La22–Cl113 formed"}, {"state": "the leaving gas", "is": "a molecule of CCl₃F", "lengths_Å": {"C109–F97": 1.34}, "bonded_neighbours_Å": {"F97": "C109 1.34", "C109": "F97 1.34, Cl112 1.77, Cl111 1.77, Cl110 1.77"}, "bader_charges_e": {"F97": -0.65, "C109": 1.07}, "homo_lumo_gap_eV": {"r²SCAN+rVV10": 5.68, "HSE06-D3(BJ)": 6.89}}]}, "structures": {"about": "Positions in Å of the reacting groups and the atoms that hold them, with the vacuum along +z. The minima and saddles are r²SCAN+rVV10's. The slab is periodic in its plane, so two bonded atoms may be printed a cell apart.", "the path's start": "La5 2.18 5.96 14.44; La14 8.42 9.61 14.49; La22 6.20 6.06 14.49; La27 4.06 2.37 14.50; F97 4.24 5.14 15.53; C109 5.04 4.11 18.51; Cl110 4.22 5.66 18.58; Cl111 5.50 3.59 20.14; Cl112 6.53 4.26 17.53; Cl113 3.97 2.87 17.81", "saddle 1": "La5 2.22 6.08 14.45; La14 8.29 9.48 14.50; La22 6.16 6.08 14.38; La27 4.02 2.36 14.66; F97 4.29 5.54 15.69; C109 5.69 5.40 18.50; Cl110 4.79 6.76 18.21; Cl111 5.25 4.33 19.65; Cl112 7.00 5.05 17.54; Cl113 3.88 2.84 17.48", "saddle 2": "La5 2.15 6.12 14.45; La14 8.24 9.47 14.49; La22 6.21 6.04 14.41; La27 4.02 2.33 14.69; F97 4.52 5.80 16.17; C109 5.08 6.24 18.01; Cl110 4.23 7.67 18.18; Cl111 4.54 4.88 18.75; Cl112 6.76 6.35 17.71; Cl113 3.71 2.44 17.44", "the path's end": "La5 2.11 5.98 14.46; La14 8.40 9.62 14.48; La22 6.30 6.06 14.49; La27 4.04 2.37 14.52; F97 5.68 8.25 18.46; C109 6.99 8.10 18.62; Cl110 7.82 9.46 17.79; Cl111 7.37 8.17 20.34; Cl112 7.49 6.54 17.95; Cl113 4.31 4.91 16.29"}, "notes_on_the_results": {"doubts": ["By intermediate 1, La3–F94 formed too. The equation doesn't show that, and the energies include it.", "Another proposed path, which might be lower, came to nothing in DFT. A fragment took another site first."]}, "run_times": ["search for a molecule's low forms with the learned potential OrbMol-v2, 2 runs (5 atoms): 11 to 14 s each on 8 vCPUs (AMD EPYC, Intel Xeon).", "search for the step's paths with the learned potential PET-MAD and D3(BJ) (113 atoms): 4,301 s on 16 vCPUs (Intel Xeon).", "r²SCAN+rVV10 relaxation, with the learned potential PET-MAD choosing the steps, 9 runs (108 to 113 atoms): 36 to 173 s each on 16 vCPUs (AMD EPYC, Intel Xeon).", "r²SCAN+rVV10 single point, with a search for lower electronic states, 14 runs (108 to 113 atoms): 63 to 301 s each on 16 vCPUs (AMD EPYC, Intel Xeon).", "r²SCAN+rVV10 relaxation of a molecule in the DFT code, with the learned potential PET-MAD choosing the steps, 3 runs (5 atoms): 17 to 25 s each on 8 vCPUs (AMD EPYC).", "r²SCAN+rVV10 single point of a molecule in the DFT code, with a search for lower electronic states, 5 runs (5 atoms): 24 to 69 s each on 8 vCPUs (AMD EPYC, Intel Xeon).", "r²SCAN+rVV10 search for saddles and their ends in the DFT code, with the learned potential PET-MAD choosing the steps (113 atoms): 6,902 s on 16 vCPUs (AMD EPYC).", "rev-vdW-DF2 single point of a molecule in the DFT code, with a search for lower electronic states, 4 runs (5 atoms): 20 to 23 s each on 8 vCPUs (AMD EPYC).", "RPBE single point of a molecule in the DFT code, with a search for lower electronic states, 4 runs (5 atoms): 8 to 11 s each on 8 vCPUs (AMD EPYC).", "HSE06-D3(BJ) single point of a molecule in the DFT code, with a search for lower electronic states, 4 runs (5 atoms): 16 to 28 s each on 8 vCPUs (AMD EPYC).", "rev-vdW-DF2 single point, with a search for lower electronic states, 3 runs (108 atoms): 46 to 99 s each on 16 vCPUs (AMD EPYC).", "RPBE single point, with a search for lower electronic states, 3 runs (108 atoms): 44 to 88 s each on 16 vCPUs (AMD EPYC).", "HSE06-D3(BJ) single point, with a search for lower electronic states, 2 runs (108 atoms): 15 to 19 s each on one H200.", "rev-vdW-DF2 single points on 5 structures in the DFT code, with a search for lower electronic states (113 atoms): 425 s on 16 vCPUs (Intel Xeon).", "RPBE single points on 5 structures in the DFT code, with a search for lower electronic states (113 atoms): 799 s on 16 vCPUs (Intel Xeon).", "HSE06-D3(BJ) single points on 5 structures in the DFT code, with a search for lower electronic states (113 atoms): 79 s on one H100.", "r²SCAN+rVV10 force constants by finite differences in the DFT code, 6 runs (108 to 113 atoms): 403 to 1,062 s each on 16 vCPUs (Intel Xeon).", "r²SCAN+rVV10 force constants by finite differences in the DFT code, 2 runs (5 atoms): 84 to 92 s each on 8 vCPUs (AMD EPYC).", "search for bound states with the learned potential PET-MAD and D3(BJ) (113 atoms): 408 s on 16 vCPUs (AMD EPYC).", "HSE06-D3(BJ) single point, with a search for lower electronic states (108 atoms): 15 s on one H100.", "ωB97M-V single point, with a search for lower electronic states, 2 runs (108 atoms): 36 to 39 s each on one H200.", "search for low forms with the learned potential PET-MAD and D3(BJ) (108 atoms): 1,321 s on 16 vCPUs (AMD EPYC).", "r²SCAN+rVV10 relaxation of a molecule in the DFT code, with the learned potential OrbMol-v2 choosing the steps, 2 runs (5 atoms): 18 to 26 s each on 16 vCPUs (AMD EPYC).", "ωB97M-V single point of a molecule in the DFT code, with a search for lower electronic states, 2 runs (5 atoms): 104 to 234 s each on 8 vCPUs (AMD EPYC, Intel Xeon)."]}